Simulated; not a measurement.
{"formula": "CdAl2S4", "space_group": "I-4", "property": "elastic stiffness", "method": {"name": "r²SCAN, from the stresses under strains of about 1% with the atoms relaxed, at 0 K", "program": "dft", "known_error": "In our tests of r²SCAN on semiconductors and insulators without moments, the bulk modulus was typically 6% from the measured one (167 crystals), and the shear modulus 4%, mostly too high (57)."}, "notes": ["The constants are the independent ones, in Voigt's notation, with x along a and y in the plane of a and b.", "The first three moduli are a polycrystal's, as Hill's means of Reuss's and Voigt's bounds, and they give the sound speeds and the Debye temperature. The hydrostatic bulk modulus is a single crystal's, in the limit of zero pressure. The minimum conductivity is Cahill's estimate of what vibrations alone would carry in the same solid fully disordered, at high temperature, and isn't the crystal's.", "An elastically stable crystal can still have unstable vibrations.", "The remaining notes are on the crystal's structure and ground state.", "The gap in r²SCAN is typically 20 to 30% too narrow, by our tests."], "values": {"bulk_modulus_GPa": 43.9, "shear_modulus_GPa": 23.3, "young_modulus_GPa": 59.3, "poisson_ratio": 0.27, "elastically_stable": true, "elastic_constants_GPa": {"C11": 64.2, "C12": 29.2, "C13": 37.1, "C33": 60.1, "C44": 34.8, "C66": 30.6, "C16": 2.2}, "density_g_per_cm3": 3.07, "hydrostatic_bulk_modulus_GPa": 43.9, "bulk_modulus_bounds_GPa": [43.9, 43.9], "shear_modulus_bounds_GPa": [20.8, 25.7], "universal_anisotropy_index": 1.2, "bulk_over_shear_modulus": 1.89, "young_moduli_along_x_y_z_GPa": [40.1, 40.1, 30.6], "linear_compressibilities_along_x_y_z_per_TPa": [8.04, 8.04, 6.71], "longitudinal_sound_speed_km_per_s": 4.94, "transverse_sound_speed_km_per_s": 2.75, "mean_sound_speed_km_per_s": 3.06, "debye_temperature_K": 322, "minimum_lattice_thermal_conductivity_W_per_m_K": 0.72}, "measured": ["The measured bulk modulus is 41.2 ± 1.6 GPa, at 300 K, by x-ray diffraction under pressure, on a powder (Sans et al., Journal of Physical Chemistry C, 2014).", "A bulk modulus that is fitted to volumes under pressure depends on how fast the fit lets it rise with pressure, and can be off by several per cent. At room temperature it also tends to lie below its value at 0 K.", "Measured: bulk modulus 44.6 GPa (defect chalcopyrite, second-order Birch-Murnaghan fit, high-pressure X-ray diffraction).", "Measured: bulk modulus 44.6 GPa (powder, high-pressure X-ray diffraction).", "Measured: density 3.06 g/cm³ (thiogallate)."], "structure": {"cell": {"a": 5.597, "c": 10.163}, "sites": [["Cd", "2a", 0, 0, 0], ["Al", "2b", 0, 0, 0.5], ["Al", "2c", 0, 0.5, 0.25], ["S", "8g", 0.2361, 0.2202, 0.6339]], "relaxed_in": "r²SCAN", "starting_structure": "a measured one from the Crystallography Open Database"}, "ground_state": {"method": "r²SCAN", "program": "dft", "energy_above_hull_meV_per_atom": 0, "magnetic_order": "none"}, "notes_on_the_results": {"notes": ["The remaining notes are on the crystal's structure and ground state.", "An estimate puts this formula's other structure higher. It rests on a stored DFT result in the DFT code's r²SCAN+rVV10, shifted by a fit to the scale of the DFT code's r²SCAN. Only the shift depends on a structure that a learned potential relaxed."]}, "run_times": {"this_property": ["r²SCAN relaxation in a fixed cell for the elastic constants, 3 runs (7 atoms, 128 k-points, 5 steps): 12 to 17 s each on 16 vCPUs (AMD EPYC), summing to 41 s.", "r²SCAN relaxation in a fixed cell for the elastic constants, 2 runs (7 atoms, 128 k-points): 10 s (1 step) and 27 s (5 steps) on 4 vCPUs (AMD EPYC).", "Together these used 13 vCPU-minutes."]}}